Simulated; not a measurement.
{"formula": "ZnInGaO4", "space_group": "R3m", "property": "point defect", "of": {"defect": "Cd on Zn's site"}, "method": {"name": "r²SCAN supercell at one k-point, searched from several starting structures in PBEsol, corrected for its size, and set against HSE06's band edges", "program": "VASP 6.6.1, with our DFT code for the band edges and the permittivity, and pydefect 0.10.1 for the correction", "known_error": "This sort of defect wasn't checked systematically, but donors' levels deeper than 0.1 eV were 0.4 eV from measured ones on average, and anion vacancies' 0.6 eV; formation energies were 0.5 eV off for Schottky and Frenkel pairs, nearly all in halides, and a like calculation of neutral oxygen vacancies was 0.8 eV off."}, "notes": ["Charges from +2 to −2 were calculated, in a supercell of 63 atoms whose images lie 9.9 Å apart. There, at one mean-value k-point, away from Γ, VASP relaxed 20 defect structures with PBEsol, and then, with r²SCAN, the best at each charge that the defect held. A relaxation stops, often at its first step in the second functional, once it is predicted to gain under 4 meV more in the first or 8 meV in the second, and that gain is counted. One that runs out of steps may have up to 50 meV left. The size correction (after Kumagai and Oba) uses a static permittivity of 9.4 to 13.0 by axis.", "An electron that might trap itself beside it wasn't sought. Only the nearest neighbours are listed, so longer bonds may be left out.", "The remaining notes are on the crystal's structure and ground state.", "The gap of an oxide of Zn, Cd, In or tetravalent Sn in r²SCAN is often half the real one."], "caution": "Some of these results are doubtful; see the notes after them.", "values": {"stable_charges": null, "transition_levels": null, "formation_energy_with_fermi_level_at_valence_band_top_eV": null, "formation_energy_with_fermi_level_in_mid_gap_eV": null}, "structure": {"cell": {"a": 3.311, "c": 25.764}, "sites": [["Zn", "3a", 0, 0, 0], ["In", "3a", 0, 0, 0.2157], ["Ga", "3a", 0, 0, 0.4316], ["O", "3a", 0, 0, 0.0977], ["O", "3a", 0, 0, 0.3553], ["O", "3a", 0, 0, 0.5074], ["O", "3a", 0, 0, 0.9235]], "relaxed_in": "r²SCAN", "starting_structure": "a calculated one from the Materials Project"}, "ground_state": {"method": "r²SCAN", "program": "our DFT code", "energy_above_hull_meV_per_atom": 22, "magnetic_order": "none"}, "notes_on_the_results": {"notes": ["The band edges are HSE06's, by our DFT code, 3.0 eV apart. Aligned by the mean electrostatic potential, HSE06's valence-band top lies 0.96 eV below r²SCAN's, and its conduction-band bottom 0.29 eV above r²SCAN's, whose gap is 1.76 eV with the supercell's settings. Unless it is said below, a deep level stays put while those edges move, so its depth changes by that edge's shift.", "The defect's levels aren't settled, since the search for a trapped hole found only one that has at most a quarter of its orbital on any one atom, and whose depth this method can't give. Such a carrier can still be a small polaron that one atom shares with its neighbours. By r²SCAN or r²SCAN+rVV10, with the self-interaction taken out, most that we examined had over two thirds of their orbital on seven atoms.", "What follows is what came out all the same, and none of it is settled. The states that are counted give no level in the gap.", "At a charge of 0, it has 5 O at 2.12 to 2.47 Å, where Zn had 5 O at 1.97 to 2.52 Å.", "Formation energy, not settled: 0.57 eV with the Fermi level in mid-gap (0.57 eV at the valence-band top and 0.57 eV at the conduction-band bottom), under the conditions of growth that favour the defect most, with chemical potentials, counted from the elements at 0 K, of −1.53 eV for Cd and −2.17 eV for Zn, in equilibrium with solid In₂O₃ from the Materials Project, solid ZnO from the Materials Project and solid CdIn₂O₄ from the Materials Project. These energies put the crystal 22 meV per atom above its competing phases of other formulas, which is within the functional's error, so it is taken as level with them, which narrows the chemical potentials' range or fixes them.", "These further numbers aren't settled. At a charge of +1 the search for a trapped hole found one that is bound by 0.36 eV, but only 17% of it lies on its leading atom. The distortion that traps the hole costs 0.41 eV, so that its light would peak at 2.25 eV.", "No functional gave this defect settled charges or levels, so there are none to compare.", "Across a series of dopants on Zn's site in this crystal, r²SCAN, HSE06 and DD-RSH-CAM mostly agree on the trend of the levels that all three give as values. Among 15 dopants, 74 pairs of those levels have the same charges and lie at least 5% of the gap apart in some functional, and all three put 62 of these pairs in the same order. That leaves out any level that one of them doesn't settle, on which they may agree less. On whether a dopant can turn positive, negative, both or neither anywhere in the gap, they agree for 13 of the 15 whose stable charges all three give."]}, "run_times": {"this_property": ["Our DFT code, r²SCAN single point (7 atoms, 121 k-points): 4 s on 4 vCPUs (AMD EPYC).", "Our DFT code, HSE06 single point with band energies (7 atoms, 121 k-points, bands at 3 k-points): 31 s on 16 vCPUs (AMD EPYC).", "Our DFT code, r²SCAN single point with band energies (7 atoms, 432 k-points, bands at 4 k-points): 5 s on 4 vCPUs (AMD EPYC).", "Our DFT code, r²SCAN DFPT Γ-point phonons, permittivity and Born charges with their ground state (7 atoms, 256 k-points, further k-points of its own for the field's response): 15 s on 16 vCPUs (AMD EPYC).", "pydefect, finite-size charge corrections, 25 runs: 2 to 5 s each on 4 vCPUs (AMD EPYC), summing to 68 s.", "Its runs, timed or not, include those on the perfect crystal, and any on an element, but not those behind its hull of competing phases."]}}